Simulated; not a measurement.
{"subject": "A step of wet etching: the Si–F bond of Si(OH)F₂–F, attacked in water by water, helped by HF, with 3 further water molecules", "context": "The molecule can be a dissolved product of etching. The etchant is met in dilute HF. Clusters and etchants are crossed systematically, so this needn't be a workable etch, and one step's rate isn't a film's etch rate.", "cluster_smiles": "O[Si:1](F)(F)[F:2]", "etchant_smiles": "[OH2:3].F", "numbered_atoms": "1 is the centre, 2 leaves it, and 3 or an atom like it attacks. Protons on N, O, S and halogens are free to move, so the names are of the starting forms.", "total_charge": 0, "method": {"search": "A learned potential (OrbMol-v2), with a correction for the solvent that we fitted to DFT, searched at random for the complexes, intermediates and saddles, with protons passing directly or by way of the other molecules. It kept only paths on which the named etchant breaks the named bond, though a water may bind the centre too, and which leave the cluster's other bonds whole. So an attack by another of the molecules, on another bond or on a capping group may be faster. Most of that search ran on a quicker network that we taught to copy the potential, which then refined the lowest. All structures are closed shells, so no path by way of radicals, or of the solid's own electrons and holes, was searched.", "structures_and_vibrations": "B3LYP-D4 in PySCF, in a C-PCM continuum of water with SMD's radii (but at least 2 Å for metals), then converged the lowest candidates, followed each saddle downhill to both its ends by relaxations in short steps, and gave the vibrations, by differences of its forces. Its basis is def2-SVP on H to F, and def2-TZVP on heavier atoms without the main groups' f functions, with diffuse functions on N, chalcogens and halogens. Every structure, vibration and energy here is from DFT or beyond. ", "energies": "Final energies are single points by PySCF, in the def2-TZVPD basis with density fitting, in SMD's continuum of water at 25 °C, with SMD18's radii for Br and I and at least 2 Å for each metal. Elements past Kr have def2's scalar-relativistic core potentials, and there is no other relativity, no spin–orbit coupling and no counterpoise correction. The second continuum is C-PCM, with 1.2 times the van der Waals radii (1.32 Å for H, and at least 2.4 Å for metals) and no surface tensions. The values in a vacuum are on the same structures. There most ions with two or more negative charges don't bind their last electrons, which only the basis holds in. CCSD(T) is a composite estimate of its basis limit in a vacuum, with ωB97M-V's solvation energy added: Hartree–Fock in quadruple zeta, MP2's correlation extrapolated from triple and quadruple zeta (both by PySCF), and Psi4's DLPNO-CCSD(T) less its local MP2 in triple zeta, with its normal cut-offs, but for a tight one on pairs and looser ones on triples. The bases are jun-cc-pV(n+d)Z for H, B to F and Al to Cl, cc-pwCVnZ for the d block, and aug-cc-pwCVnZ less its highest diffuse shell for the heavier p block, with core potentials from Cu on. The d block's outer cores and the heavier p block's d shells are correlated, and other cores are frozen. On 14 small reactions of ours, the local approximation was 0.014 eV (0.6% of their mean size) from canonical CCSD(T) on average, and at most 0.04 eV (3%), and bound every complex a little too weakly.", "charges_and_bond_orders": "Charges, Wiberg's bond orders (both in intrinsic atomic orbitals) and frontier levels are ωB97M-V's in SMD. Atoms are numbered by their lines in that point's own structure, and angles are in degrees.", "free_energies": "A free energy adds to each method's energy the zero-point and thermal terms of a rigid rotor and harmonic oscillator, with Grimme's free-rotor entropy for soft modes, at 1 mol/L. Each state is the lowest arrangement that was found for it, with no symmetry number or entropy of conformers, so values are for one bond. Changes of conformer and of hydrogen bonds, the moves of protons away from an intermediate's centre or within the reactants' and products' complexes, and a metal's uptake of water are all taken to be fast.", "barriers_and_rates": "The barrier is the largest rise in free energy along the path, from the separate reactants, their complex, or any intermediate that is reached before that rise's top. B3LYP-D4, with estimated thermal terms, judges which minima off the path are so reached. But where such a minimum seemed deep enough to raise the barrier, and its way in lay within about 30 kJ/mol of that top, ωB97M-V at 25 °C settles it for all methods. Every method's barrier is along the path that is lowest by ωB97M-V, which needn't be its own lowest. Rates are Eyring's, with no tunnelling or recrossing. The continuum is that of pure water at 25 °C at every temperature, which is a rough stand-in for a hot or concentrated bath, and its own entropy is counted in the energy. Bringing molecules together costs a gas's entropy here, so a barrier from the separate reactants probably grows too fast with temperature, by roughly 15 kJ/mol in 100 K, and these rates give no reliable activation energy."}, "known_errors": "These calculations missed their check against measurements, in every method. On 31 measured rates of molecules in water, ωB97M-V's barriers are 13 kJ/mol (17%) off on average, which is over a hundredfold in rate. It orders 49 of 53 clearly different pairs of molecules' rates rightly, but its differences are about as far off as the measured ones are large. Against 19 etch rates of Si, Ge and their compounds, each taken as one site's barrier, it's 27 kJ/mol (30%) off, and orders only 16 of 21 clear pairs rightly, so it doesn't predict selectivities. Its 22 activation energies are 30 kJ/mol (51%) too low on average. No molecule tested an oxidation, fluoride's attack on Si, or any bond of Si or Ge but Si–O, and nothing tested HfO₂, ZrO₂, a low-k film or any III–V compound but AlN. Water's own path also runs in such a bath, so a barrier above water's doesn't mean that this etchant slows the step. In our own tests, three new searches in place of the one, with an earlier and less thorough way of following them up, moved 102 barriers by 4 kJ/mol (6%) on average, 13 of them by over 10, and by at most 26. Converging and vibrating the structures again in a triple-zeta basis on every atom moved 21 smaller cases' barriers by 1.2 kJ/mol (1.4%) on average, and by at most 4. The forces leave out the grid's response. Adding it, on a finer grid, moved 34 structures' free energies by 0.3 kJ/mol on average (0.4% of a typical barrier), and by at most 3.", "separate_reactants": {"about": "The zero of every level is the cluster alone at 1 mol/L, and the etchant together with its waters at 1 mol/L, each in the continuum.", "cluster": {"centre": "Si2", "centre's_charge": 2.16, "centre's_neighbours": [{"atoms": "Si2–F5", "group": "F, which leaves", "length_ang": 1.582, "bond_order": 0.66, "charge": -0.57, "hydrogen_bonds_accepted": 0}, {"atoms": "Si2–O1", "group": "OH", "length_ang": 1.594, "bond_order": 0.82, "charge": -0.9, "hydrogen_bonds_accepted": 0, "angle_from_the_leaving_atom": 108}, {"atoms": "Si2–F3", "group": "F", "length_ang": 1.586, "bond_order": 0.66, "charge": -0.57, "hydrogen_bonds_accepted": 0, "angle_from_the_leaving_atom": 108}, {"atoms": "Si2–F4", "group": "F", "length_ang": 1.586, "bond_order": 0.66, "charge": -0.57, "hydrogen_bonds_accepted": 0, "angle_from_the_leaving_atom": 108}], "highest_filled_eV": -13.021, "lowest_empty_eV": 0.587}, "etchant_with_its_waters": {"molecules": "HF + 4 H₂O", "highest_filled_eV": -11.544, "imaginary_modes_counted_as_real_per_cm": ["13i"]}}, "mechanism": "associative: the centre takes a new group, and the bond breaks afterwards", "lowest_path_found": [{"point": "the reactants' complex", "molecules": "SiHOF₃ + HF + 4 H₂O", "free_energy_at_25_C_kJ_per_mol": {"ωB97M-V": 21.6, "PBE0-D3(BJ)": 19.7, "r²SCAN-D4": 15.8, "LC-ωPBE-D3(BJ)": 23.4, "CCSD(T)": 24.2, "ωB97M-V in C-PCM": 26.7}, "energy_without_thermal_terms_by_ωB97M-V_kJ_per_mol": -30.8, "centre": "Si2", "centre's_charge": 2.12, "centre's_neighbours": [{"atoms": "Si2–F5", "group": "F, which leaves", "length_ang": 1.596, "bond_order": 0.63, "charge": -0.57, "hydrogen_bonds_accepted": 1}, {"atoms": "Si2–O1", "group": "OH", "length_ang": 1.577, "bond_order": 0.89, "charge": -0.94, "hydrogen_bonds_accepted": 0, "angle_from_the_leaving_atom": 115}, {"atoms": "Si2–F3", "group": "F", "length_ang": 1.59, "bond_order": 0.65, "charge": -0.57, "hydrogen_bonds_accepted": 0, "angle_from_the_leaving_atom": 105}, {"atoms": "Si2–F4", "group": "F", "length_ang": 1.589, "bond_order": 0.65, "charge": -0.57, "hydrogen_bonds_accepted": 0, "angle_from_the_leaving_atom": 105}]}, {"point": "saddle 1", "what": "Between the two ends of its descents, Si2–O9 forms.", "unstable_mode_per_cm": "122i", "that_mode_mostly_changes": ["Si2–O9"], "free_energy_at_25_C_kJ_per_mol": {"ωB97M-V": 30.9, "PBE0-D3(BJ)": 33.2, "r²SCAN-D4": 27.2, "LC-ωPBE-D3(BJ)": 34.6, "CCSD(T)": 38.7, "ωB97M-V in C-PCM": 36.8}, "energy_without_thermal_terms_by_ωB97M-V_kJ_per_mol": -33.6, "centre": "Si2", "centre's_charge": 2.06, "centre's_neighbours": [{"atoms": "Si2–F5", "group": "F, which leaves", "length_ang": 1.634, "bond_order": 0.58, "charge": -0.61, "hydrogen_bonds_accepted": 0}, {"atoms": "Si2–O1", "group": "OH", "length_ang": 1.603, "bond_order": 0.82, "charge": -0.93, "hydrogen_bonds_accepted": 0, "angle_from_the_leaving_atom": 98}, {"atoms": "Si2–F3", "group": "F", "length_ang": 1.608, "bond_order": 0.62, "charge": -0.59, "hydrogen_bonds_accepted": 0, "angle_from_the_leaving_atom": 97}, {"atoms": "Si2–F4", "group": "F", "length_ang": 1.609, "bond_order": 0.62, "charge": -0.59, "hydrogen_bonds_accepted": 0, "angle_from_the_leaving_atom": 96}, {"atoms": "Si2–O9", "group": "OH₂", "length_ang": 2.186, "bond_order": 0.25, "charge": -0.69, "hydrogen_bonds_accepted": 1, "angle_from_the_leaving_atom": 175}]}, {"point": "intermediate 1", "what": "an adduct", "molecules": "SiH₃O₂F₃ + HF + 3 H₂O", "free_energy_at_25_C_kJ_per_mol": {"ωB97M-V": 13.0, "PBE0-D3(BJ)": 13.5, "r²SCAN-D4": 8.1, "LC-ωPBE-D3(BJ)": 12.4, "CCSD(T)": 20.7, "ωB97M-V in C-PCM": 20.2}, "energy_without_thermal_terms_by_ωB97M-V_kJ_per_mol": -55.1, "centre": "Si2", "centre's_charge": 2.04, "centre's_neighbours": [{"atoms": "Si2–F5", "group": "F, which leaves", "length_ang": 1.626, "bond_order": 0.6, "charge": -0.6, "hydrogen_bonds_accepted": 0}, {"atoms": "Si2–O1", "group": "OH", "length_ang": 1.657, "bond_order": 0.71, "charge": -0.88, "hydrogen_bonds_accepted": 1, "angle_from_the_leaving_atom": 120}, {"atoms": "Si2–F3", "group": "F", "length_ang": 1.625, "bond_order": 0.6, "charge": -0.6, "hydrogen_bonds_accepted": 0, "angle_from_the_leaving_atom": 120}, {"atoms": "Si2–F4", "group": "F", "length_ang": 1.671, "bond_order": 0.55, "charge": -0.63, "hydrogen_bonds_accepted": 0, "angle_from_the_leaving_atom": 92}, {"atoms": "Si2–O6", "group": "OH₂", "length_ang": 1.834, "bond_order": 0.45, "charge": -0.72, "hydrogen_bonds_accepted": 0, "angle_from_the_leaving_atom": 86}]}, {"point": "saddle 2", "what": "Between the two ends of its descents, H18 moves from O9 to O10.", "unstable_mode_per_cm": "380i", "that_mode_mostly_changes": ["O10–H18", "O9–H18"], "free_energy_at_25_C_kJ_per_mol": {"ωB97M-V": 11.6, "PBE0-D3(BJ)": 10.9, "r²SCAN-D4": 3.0, "LC-ωPBE-D3(BJ)": 8.2, "CCSD(T)": 20.5, "ωB97M-V in C-PCM": 17.6}, "energy_without_thermal_terms_by_ωB97M-V_kJ_per_mol": -42.1, "note": "By ωB97M-V, with the thermal terms, it lies under a neighbouring minimum, and so is no barrier from that side.", "centre": "Si2", "centre's_charge": 2.04, "centre's_neighbours": [{"atoms": "Si2–F5", "group": "F, which leaves", "length_ang": 1.685, "bond_order": 0.52, "charge": -0.64, "hydrogen_bonds_accepted": 0}, {"atoms": "Si2–O1", "group": "OH", "length_ang": 1.684, "bond_order": 0.65, "charge": -0.84, "hydrogen_bonds_accepted": 1, "angle_from_the_leaving_atom": 91}, {"atoms": "Si2–F3", "group": "F", "length_ang": 1.675, "bond_order": 0.52, "charge": -0.64, "hydrogen_bonds_accepted": 0, "angle_from_the_leaving_atom": 179}, {"atoms": "Si2–F4", "group": "F", "length_ang": 1.633, "bond_order": 0.61, "charge": -0.6, "hydrogen_bonds_accepted": 0, "angle_from_the_leaving_atom": 90}, {"atoms": "Si2–O9", "group": "OH₂", "length_ang": 1.697, "bond_order": 0.61, "charge": -0.78, "hydrogen_bonds_accepted": 0, "angle_from_the_leaving_atom": 90}], "other_changing_bonds": [{"atoms": "O9–H18", "length_ang": 1.165, "bond_order": 0.45}, {"atoms": "O10–H18", "length_ang": 1.248, "bond_order": 0.38}], "other_imaginary_modes_counted_as_real_per_cm": ["40i"]}, {"point": "intermediate 2", "what": "an adduct", "molecules": "SiH₂O₂F₃⁻ + HF + H₃O⁺ + 2 H₂O", "free_energy_at_25_C_kJ_per_mol": {"ωB97M-V": 14.2, "PBE0-D3(BJ)": 11.8, "r²SCAN-D4": 4.1, "LC-ωPBE-D3(BJ)": 11.4, "CCSD(T)": 26.4, "ωB97M-V in C-PCM": 25.8}, "energy_without_thermal_terms_by_ωB97M-V_kJ_per_mol": -53.8, "centre": "Si2", "centre's_charge": 2.02, "centre's_neighbours": [{"atoms": "Si2–F5", "group": "F, which leaves", "length_ang": 1.636, "bond_order": 0.6, "charge": -0.6, "hydrogen_bonds_accepted": 0}, {"atoms": "Si2–O1", "group": "OH", "length_ang": 1.675, "bond_order": 0.68, "charge": -0.87, "hydrogen_bonds_accepted": 1, "angle_from_the_leaving_atom": 119}, {"atoms": "Si2–F3", "group": "F", "length_ang": 1.701, "bond_order": 0.49, "charge": -0.62, "hydrogen_bonds_accepted": 1, "angle_from_the_leaving_atom": 89}, {"atoms": "Si2–F4", "group": "F", "length_ang": 1.7, "bond_order": 0.51, "charge": -0.65, "hydrogen_bonds_accepted": 0, "angle_from_the_leaving_atom": 90}, {"atoms": "Si2–O8", "group": "OH", "length_ang": 1.684, "bond_order": 0.66, "charge": -0.86, "hydrogen_bonds_accepted": 1, "angle_from_the_leaving_atom": 119}], "imaginary_modes_counted_as_real_per_cm": ["18i"]}, {"point": "saddle 3", "what": "Between the two ends of its descents, Si2–F5 breaks, H13 moves from O6 to F7, H16 moves from F7 to O9 and H20 moves from O9 to F5.", "unstable_mode_per_cm": "248i", "that_mode_mostly_changes": ["Si2–F5", "F5–H20", "O9–H20"], "free_energy_at_25_C_kJ_per_mol": {"ωB97M-V": 42.4, "PBE0-D3(BJ)": 43.2, "r²SCAN-D4": 34.1, "LC-ωPBE-D3(BJ)": 41.5, "CCSD(T)": 56.9, "ωB97M-V in C-PCM": 55.6}, "energy_without_thermal_terms_by_ωB97M-V_kJ_per_mol": -9.5, "centre": "Si2", "centre's_charge": 2.02, "centre's_neighbours": [{"atoms": "Si2–F5", "group": "F, which leaves", "length_ang": 2.199, "bond_order": 0.21, "charge": -0.58, "hydrogen_bonds_accepted": 1}, {"atoms": "Si2–O1", "group": "OH", "length_ang": 1.629, "bond_order": 0.77, "charge": -0.91, "hydrogen_bonds_accepted": 0, "angle_from_the_leaving_atom": 81}, {"atoms": "Si2–F3", "group": "F", "length_ang": 1.631, "bond_order": 0.58, "charge": -0.61, "hydrogen_bonds_accepted": 0, "angle_from_the_leaving_atom": 177}, {"atoms": "Si2–F4", "group": "F", "length_ang": 1.612, "bond_order": 0.62, "charge": -0.59, "hydrogen_bonds_accepted": 0, "angle_from_the_leaving_atom": 81}, {"atoms": "Si2–O10", "group": "OH", "length_ang": 1.626, "bond_order": 0.76, "charge": -0.9, "hydrogen_bonds_accepted": 1, "angle_from_the_leaving_atom": 85}], "other_changing_bonds": [{"atoms": "F5–H20", "length_ang": 1.174, "bond_order": 0.37}, {"atoms": "O6–H13", "length_ang": 1.338, "bond_order": 0.31}, {"atoms": "F7–H13", "length_ang": 1.05, "bond_order": 0.51}, {"atoms": "O9–H20", "length_ang": 1.174, "bond_order": 0.45}], "other_imaginary_modes_counted_as_real_per_cm": ["60i"]}, {"point": "the products' complex", "molecules": "SiH₂O₂F₂ + 2 HF + 3 H₂O", "free_energy_at_25_C_kJ_per_mol": {"ωB97M-V": 23.8, "PBE0-D3(BJ)": 15.1, "r²SCAN-D4": 14.7, "LC-ωPBE-D3(BJ)": 19.4, "CCSD(T)": 31.8, "ωB97M-V in C-PCM": 28.7}, "energy_without_thermal_terms_by_ωB97M-V_kJ_per_mol": -29.8, "centre": "Si2", "centre's_charge": 2.07, "centre's_neighbours": [{"atoms": "Si2–F5", "group": "FH, which leaves", "length_ang": 3.666, "bond_order": 0, "charge": -0.58, "hydrogen_bonds_accepted": 1}, {"atoms": "Si2–O1", "group": "OH", "length_ang": 1.6, "bond_order": 0.83, "charge": -0.93, "hydrogen_bonds_accepted": 0}, {"atoms": "Si2–F3", "group": "F", "length_ang": 1.599, "bond_order": 0.64, "charge": -0.58, "hydrogen_bonds_accepted": 0}, {"atoms": "Si2–F4", "group": "F", "length_ang": 1.6, "bond_order": 0.63, "charge": -0.58, "hydrogen_bonds_accepted": 0}, {"atoms": "Si2–O10", "group": "OH", "length_ang": 1.611, "bond_order": 0.78, "charge": -0.9, "hydrogen_bonds_accepted": 1}]}], "barrier": {"at_25_C_kJ_per_mol": {"ωB97M-V": 67.5, "PBE0-D3(BJ)": 55.2, "r²SCAN-D4": 57.6, "LC-ωPBE-D3(BJ)": 63.2, "CCSD(T)": 73.5, "ωB97M-V in C-PCM": 69.4}, "range_over_the_methods_kJ_per_mol": 18.3, "that_range_as_percent_of_ωB97M-V's_barrier": 27, "by_ωB97M-V_it_runs": "from intermediate 3, a side well that is reached more easily than that top, to saddle 3", "its_parts_by_ωB97M-V_kJ_per_mol": {"energy_in_a_vacuum": -1.1, "the_continuum": 86.4, "zero_point_energy": -15.9, "thermal_enthalpy": -1.4, "minus_T_times_entropy": -0.5}, "the_same_rise_by_the_structures'_B3LYP-D4_kJ_per_mol": 48.0}, "rates": [{"celsius": 25, "barrier_by_ωB97M-V_kJ_per_mol": 67.5, "log10_of_the_rate_per_second_with_1_mol_per_L_of_etchant": {"ωB97M-V": 1.0, "PBE0-D3(BJ)": 3.1, "r²SCAN-D4": 2.7, "LC-ωPBE-D3(BJ)": 1.7, "CCSD(T)": -0.1, "ωB97M-V in C-PCM": 0.6}, "log10_of_the_dilute_rate_constant_from_the_separate_reactants_by_ωB97M-V_L_per_mol_s": 5.4}, {"celsius": 80, "barrier_by_ωB97M-V_kJ_per_mol": 67.9, "log10_of_the_rate_per_second_with_1_mol_per_L_of_etchant": {"ωB97M-V": 2.8, "PBE0-D3(BJ)": 4.6, "r²SCAN-D4": 4.3, "LC-ωPBE-D3(BJ)": 3.5, "CCSD(T)": 1.9, "ωB97M-V in C-PCM": 2.5}}], "another_path": {"mechanism": "associative: the centre takes a new group, and the bond breaks afterwards", "points": ["the reactants' complex", "saddle 1", "intermediate 1", {"point": "saddle 4", "what": "Between the two ends of its descents, Si2–F5 breaks, H11 moves from O10 to O6, H13 moves from O6 to F7, H16 moves from F7 to O9 and H20 moves from O9 to F5.", "unstable_mode_per_cm": "243i", "that_mode_mostly_changes": ["Si2–F5", "F5–H20", "O9–H20"], "free_energy_at_25_C_kJ_per_mol": {"ωB97M-V": 43.7, "PBE0-D3(BJ)": 43.8, "r²SCAN-D4": 35.0, "LC-ωPBE-D3(BJ)": 42.3, "CCSD(T)": 57.4, "ωB97M-V in C-PCM": 52.9}, "energy_without_thermal_terms_by_ωB97M-V_kJ_per_mol": -5.2, "centre": "Si2", "centre's_charge": 2.03, "centre's_neighbours": [{"atoms": "Si2–F5", "group": "F, which leaves", "length_ang": 2.221, "bond_order": 0.2, "charge": -0.57, "hydrogen_bonds_accepted": 1}, {"atoms": "Si2–O1", "group": "OH", "length_ang": 1.628, "bond_order": 0.77, "charge": -0.91, "hydrogen_bonds_accepted": 0, "angle_from_the_leaving_atom": 81}, {"atoms": "Si2–F3", "group": "F", "length_ang": 1.632, "bond_order": 0.58, "charge": -0.61, "hydrogen_bonds_accepted": 0, "angle_from_the_leaving_atom": 177}, {"atoms": "Si2–F4", "group": "F", "length_ang": 1.61, "bond_order": 0.62, "charge": -0.58, "hydrogen_bonds_accepted": 0, "angle_from_the_leaving_atom": 80}, {"atoms": "Si2–O10", "group": "OH", "length_ang": 1.627, "bond_order": 0.75, "charge": -0.9, "hydrogen_bonds_accepted": 1, "angle_from_the_leaving_atom": 82}], "other_changing_bonds": [{"atoms": "F5–H20", "length_ang": 1.144, "bond_order": 0.4}, {"atoms": "O6–H13", "length_ang": 1.321, "bond_order": 0.32}, {"atoms": "F7–H13", "length_ang": 1.058, "bond_order": 0.49}, {"atoms": "O9–H20", "length_ang": 1.203, "bond_order": 0.42}], "other_imaginary_modes_counted_as_real_per_cm": ["14i"]}, "the products' complex"], "barrier_at_25_C_kJ_per_mol": {"ωB97M-V": 68.9, "PBE0-D3(BJ)": 55.8, "r²SCAN-D4": 58.6, "LC-ωPBE-D3(BJ)": 64.0, "CCSD(T)": 74.0, "ωB97M-V in C-PCM": 66.7}}, "other_minima": [{"point": "intermediate 3", "what": "an adduct", "molecules": "SiH₄O₂F₄ + 3 H₂O", "free_energy_at_25_C_kJ_per_mol": {"ωB97M-V": -25.1, "PBE0-D3(BJ)": -12.0, "r²SCAN-D4": -23.6, "LC-ωPBE-D3(BJ)": -21.7, "CCSD(T)": -16.6, "ωB97M-V in C-PCM": -13.8}, "energy_without_thermal_terms_by_ωB97M-V_kJ_per_mol": -94.7, "centre": "Si2", "centre's_charge": 2.01, "centre's_neighbours": [{"atoms": "Si2–F5", "group": "F, which leaves", "length_ang": 1.671, "bond_order": 0.52, "charge": -0.64, "hydrogen_bonds_accepted": 0}, {"atoms": "Si2–O1", "group": "OH₂", "length_ang": 1.899, "bond_order": 0.39, "charge": -0.7, "hydrogen_bonds_accepted": 0, "angle_from_the_leaving_atom": 86}, {"atoms": "Si2–F3", "group": "F", "length_ang": 1.669, "bond_order": 0.54, "charge": -0.64, "hydrogen_bonds_accepted": 0, "angle_from_the_leaving_atom": 93}, {"atoms": "Si2–F4", "group": "F", "length_ang": 1.671, "bond_order": 0.54, "charge": -0.64, "hydrogen_bonds_accepted": 0, "angle_from_the_leaving_atom": 93}, {"atoms": "Si2–O6", "group": "OH₂", "length_ang": 1.861, "bond_order": 0.42, "charge": -0.71, "hydrogen_bonds_accepted": 0, "angle_from_the_leaving_atom": 87}, {"atoms": "Si2–F7", "group": "F", "length_ang": 1.675, "bond_order": 0.52, "charge": -0.64, "hydrogen_bonds_accepted": 0, "angle_from_the_leaving_atom": 170}]}, {"point": "intermediate 4", "what": "an adduct", "molecules": "SiHOF₄⁻ + H₃O⁺ + 3 H₂O", "free_energy_at_25_C_kJ_per_mol": {"ωB97M-V": -12.8, "PBE0-D3(BJ)": -11.1, "r²SCAN-D4": -18.3, "LC-ωPBE-D3(BJ)": -11.0, "CCSD(T)": -4.8, "ωB97M-V in C-PCM": -0.5}, "energy_without_thermal_terms_by_ωB97M-V_kJ_per_mol": -80.7, "centre": "Si2", "centre's_charge": 2.05, "centre's_neighbours": [{"atoms": "Si2–F5", "group": "F, which leaves", "length_ang": 1.686, "bond_order": 0.53, "charge": -0.64, "hydrogen_bonds_accepted": 0}, {"atoms": "Si2–O1", "group": "OH", "length_ang": 1.664, "bond_order": 0.7, "charge": -0.88, "hydrogen_bonds_accepted": 1, "angle_from_the_leaving_atom": 92}, {"atoms": "Si2–F3", "group": "F", "length_ang": 1.631, "bond_order": 0.6, "charge": -0.6, "hydrogen_bonds_accepted": 0, "angle_from_the_leaving_atom": 90}, {"atoms": "Si2–F4", "group": "F", "length_ang": 1.646, "bond_order": 0.57, "charge": -0.59, "hydrogen_bonds_accepted": 1, "angle_from_the_leaving_atom": 90}, {"atoms": "Si2–F7", "group": "F", "length_ang": 1.7, "bond_order": 0.5, "charge": -0.61, "hydrogen_bonds_accepted": 1, "angle_from_the_leaving_atom": 178}], "imaginary_modes_counted_as_real_per_cm": ["16i"]}], "ways_into_side_wells": [{"from": "the reactants' complex", "to": "intermediate 4", "point": "saddle 5", "what": "Between the two ends of its descents, Si2–F7 forms and H11 moves from F7 to O10.", "unstable_mode_per_cm": "149i", "that_mode_mostly_changes": ["Si2–F7", "O10–H11", "F7–H11"], "free_energy_at_25_C_kJ_per_mol": {"ωB97M-V": 22.9, "PBE0-D3(BJ)": 26.7, "r²SCAN-D4": 18.1, "LC-ωPBE-D3(BJ)": 27.7, "CCSD(T)": 29.8, "ωB97M-V in C-PCM": 30.2}, "energy_without_thermal_terms_by_ωB97M-V_kJ_per_mol": -28.4, "centre": "Si2", "centre's_charge": 2.08, "centre's_neighbours": [{"atoms": "Si2–F5", "group": "F, which leaves", "length_ang": 1.601, "bond_order": 0.62, "charge": -0.57, "hydrogen_bonds_accepted": 1}, {"atoms": "Si2–O1", "group": "OH", "length_ang": 1.59, "bond_order": 0.85, "charge": -0.93, "hydrogen_bonds_accepted": 0, "angle_from_the_leaving_atom": 119}, {"atoms": "Si2–F3", "group": "F", "length_ang": 1.595, "bond_order": 0.64, "charge": -0.58, "hydrogen_bonds_accepted": 0, "angle_from_the_leaving_atom": 111}, {"atoms": "Si2–F4", "group": "F", "length_ang": 1.616, "bond_order": 0.61, "charge": -0.6, "hydrogen_bonds_accepted": 0, "angle_from_the_leaving_atom": 99}, {"atoms": "Si2–F7", "group": "FH", "length_ang": 2.373, "bond_order": 0.15, "charge": -0.58, "hydrogen_bonds_accepted": 0, "angle_from_the_leaving_atom": 78}], "other_changing_bonds": [{"atoms": "F7–H11", "length_ang": 1.11, "bond_order": 0.44}, {"atoms": "O10–H11", "length_ang": 1.244, "bond_order": 0.39}]}, {"from": "intermediate 4", "to": "intermediate 3", "point": "saddle 6", "what": "Between the two ends of its descents, Si2–O6 forms and H11 moves from O9 to O1.", "unstable_mode_per_cm": "86i", "that_mode_mostly_changes": ["Si2–O6"], "free_energy_at_25_C_kJ_per_mol": {"ωB97M-V": 9.1, "PBE0-D3(BJ)": 17.1, "r²SCAN-D4": 7.0, "LC-ωPBE-D3(BJ)": 14.1, "CCSD(T)": 17.0, "ωB97M-V in C-PCM": 22.6}, "energy_without_thermal_terms_by_ωB97M-V_kJ_per_mol": -55.2, "centre": "Si2", "centre's_charge": 2.04, "centre's_neighbours": [{"atoms": "Si2–F5", "group": "F, which leaves", "length_ang": 1.691, "bond_order": 0.51, "charge": -0.61, "hydrogen_bonds_accepted": 1}, {"atoms": "Si2–O1", "group": "OH", "length_ang": 1.696, "bond_order": 0.64, "charge": -0.85, "hydrogen_bonds_accepted": 1, "angle_from_the_leaving_atom": 88}, {"atoms": "Si2–F3", "group": "F", "length_ang": 1.647, "bond_order": 0.58, "charge": -0.61, "hydrogen_bonds_accepted": 0, "angle_from_the_leaving_atom": 88}, {"atoms": "Si2–F4", "group": "F", "length_ang": 1.632, "bond_order": 0.59, "charge": -0.61, "hydrogen_bonds_accepted": 0, "angle_from_the_leaving_atom": 94}, {"atoms": "Si2–O6", "group": "OH₂", "length_ang": 2.914, "bond_order": 0.07, "charge": -0.8, "hydrogen_bonds_accepted": 0, "angle_from_the_leaving_atom": 85}, {"atoms": "Si2–F7", "group": "F", "length_ang": 1.681, "bond_order": 0.54, "charge": -0.64, "hydrogen_bonds_accepted": 0, "angle_from_the_leaving_atom": 170}], "other_changing_bonds": [{"atoms": "O1–H11", "length_ang": 1.498, "bond_order": 0.2}, {"atoms": "O9–H11", "length_ang": 1.037, "bond_order": 0.63}]}], "net_reaction": {"about": "That bond's reaction with the neutral reagent, between separate molecules in the continuum with no explicit water, each at 1 mol/L but for water, which is pure. Against eight measured equilibria, ωB97M-V's net reactions are 28 kJ/mol (109%) too favourable for the four in which HF replaces a borate's OH, and 6 (47%) off on average for the rest. Against the NBS tables (Wagman et al., J. Phys. Chem. Ref. Data 11, Suppl. 2, 1982), ωB97M-V in SMD hydrates a lone HF 14 kJ/mol (43%) too weakly, and a water 4 kJ/mol (16%) too strongly, which by itself makes the side with HF too high.", "smiles": "O + O[Si](F)(F)F >> F + O[Si](O)(F)F", "free_energy_at_25_C_kJ_per_mol": {"ωB97M-V": 19.9, "PBE0-D3(BJ)": 18.9, "r²SCAN-D4": 22.8, "LC-ωPBE-D3(BJ)": 18.0, "CCSD(T)": 22.4, "ωB97M-V in C-PCM": 17.2}, "energy_without_thermal_terms_by_ωB97M-V_kJ_per_mol": 29.2}, "starts_in_the_search": 8664, "series": ["Si–F, with OH or F on the centre, in which what changes is the number of F groups on the centre", "Si(OH)F₂–F with each etchant"], "structures_ang": {"the separate cluster": ["O -0.261 -1.011 -0.725", "Si -0.049 0.326 0.116", "F -0.227 0.130 1.680", "F 1.379 0.985 -0.089", "F -1.134 1.374 -0.359", "H 0.292 -1.803 -0.622"], "the reactants' complex": ["O 1.460 -0.104 1.596", "Si 1.717 -1.642 1.359", "F 0.818 -2.608 2.246", "F 3.230 -1.997 1.690", "F 1.501 -2.125 -0.147", "O 1.081 -0.437 -2.538", "F -1.702 -1.294 0.450", "O -1.119 2.590 -0.234", "O -0.857 0.883 1.936", "O -1.339 0.114 -1.453", "H -1.534 -0.705 -0.394", "H 1.045 -0.858 -3.411", "H 1.457 -1.114 -1.951", "H 0.529 0.321 1.743", "H -0.339 3.120 -0.467", "H -1.384 0.130 1.599", "H -0.463 -0.085 -1.880", "H -1.263 1.032 -1.098", "H -1.870 3.203 -0.291", "H -0.966 1.577 1.244"], "saddle 1": ["O 0.853 -0.294 -1.679", "Si 0.095 1.002 -2.243", "F -1.440 0.940 -2.716", "F 0.583 2.477 -1.824", "F 0.751 1.026 -3.739", "O 1.704 -0.444 2.253", "F 0.780 1.676 1.663", "O -2.212 -1.215 0.612", "O -0.907 1.124 -0.304", "O 0.385 -1.867 0.433", "H -0.595 -1.798 0.587", "H 2.657 -0.483 2.071", "H 1.273 -1.075 1.610", "H 1.218 0.763 1.935", "H 0.631 -0.809 -0.858", "H -1.572 1.833 -0.302", "H 0.574 -2.799 0.244", "H -2.570 -1.073 1.502", "H -1.916 -0.330 0.310", "H -0.292 1.346 0.444"], "intermediate 1": ["O -0.281 -1.646 0.643", "Si -0.787 -0.666 1.880", "F 0.282 -0.176 3.002", "F -1.293 -1.932 2.846", "F -2.283 -0.030 1.854", "O -0.270 0.804 0.912", "F 2.315 -0.104 -2.076", "O 0.062 -0.890 -1.946", "O -1.540 1.297 -1.370", "O 2.221 1.116 0.349", "H -2.504 1.174 -1.362", "H 0.726 0.915 0.703", "H -1.393 2.178 -1.751", "H -0.403 -2.598 0.789", "H -0.040 -1.248 -1.028", "H -0.530 -0.103 -1.947", "H -0.784 1.025 0.081", "H 1.328 -0.451 -2.042", "H 2.375 0.674 -0.517", "H 2.801 0.661 0.979"], "saddle 2": ["O -0.634 0.510 2.127", "Si -1.531 0.239 0.728", "F -0.975 1.697 0.121", "F -3.073 0.767 0.631", "F -2.070 -1.247 1.314", "O 2.430 1.788 -0.470", "F 1.445 1.802 2.137", "O -0.930 -3.123 -0.947", "O -0.844 -0.544 -0.612", "O 0.832 0.426 -2.050", "H -0.660 -0.194 2.794", "H 3.329 1.425 -0.437", "H 2.114 1.782 0.458", "H 0.588 1.288 2.152", "H -0.675 -3.620 -0.153", "H -0.299 -3.404 -1.629", "H -0.884 -1.551 -0.708", "H -0.059 -0.056 -1.321", "H 0.437 1.057 -2.674", "H 1.460 0.956 -1.462"], "intermediate 2": ["O -1.591 -1.512 -0.324", "Si -1.472 -0.127 -1.259", "F 0.193 -0.433 -1.432", "F -3.136 0.184 -1.107", "F -1.643 -0.234 -2.883", "O 0.202 -2.098 1.540", "F 0.772 -0.098 2.665", "O -1.098 1.368 -0.582", "O 0.966 1.735 0.898", "O 2.585 0.725 -0.795", "H -2.485 -1.703 0.001", "H 0.519 -1.017 2.144", "H 0.986 -2.477 1.109", "H -0.456 -1.905 0.809", "H 0.113 1.639 0.336", "H 0.898 1.051 1.637", "H 2.942 1.342 -1.453", "H 1.716 1.412 0.269", "H 1.856 0.250 -1.246", "H -1.867 1.900 -0.327"], "saddle 3": ["O 2.494 2.185 0.179", "Si 1.007 1.665 0.594", "F 0.840 2.542 1.959", "F -0.239 2.301 -0.207", "F 1.216 0.586 -1.311", "O -1.805 -0.526 1.830", "F -2.492 -0.983 -0.410", "O 1.171 -2.152 0.043", "O -0.656 -0.516 -2.198", "O 0.730 0.190 1.220", "H 0.918 -0.644 0.704", "H -0.870 -0.204 1.744", "H -2.214 -0.769 0.579", "H 2.853 1.827 -0.647", "H -2.310 0.209 2.217", "H -1.359 -0.667 -1.504", "H 0.851 -2.855 0.630", "H 0.658 -2.262 -0.774", "H -1.060 0.022 -2.900", "H 0.269 0.050 -1.749"], "the products' complex": ["O 1.352 2.245 -0.407", "Si 1.383 1.559 1.039", "F 1.348 2.750 2.105", "F 2.771 0.818 1.330", "F 0.713 0.845 -2.494", "O 0.657 -2.243 1.256", "F -0.139 -2.857 -0.933", "O -2.175 0.637 0.293", "O -1.111 -0.551 -1.933", "O 0.241 0.466 1.349", "H 0.550 -1.265 1.346", "H 1.608 -2.415 1.356", "H 0.223 -2.610 -0.003", "H 1.127 1.719 -1.224", "H -0.692 0.573 0.999", "H -0.771 -1.418 -1.607", "H -2.523 1.535 0.163", "H -2.871 0.155 0.769", "H -1.572 -0.138 -1.161", "H -0.119 0.195 -2.242"], "saddle 4": ["O 2.406 1.715 0.771", "Si 0.851 1.646 0.293", "F 0.304 2.929 1.141", "F 0.534 2.200 -1.184", "F 1.675 -0.024 -0.918", "O -0.358 -2.171 0.589", "F -0.976 -2.695 -1.647", "O -2.018 1.072 2.583", "O 0.449 -0.812 -2.758", "O -0.160 0.476 0.798", "H -0.217 -1.184 0.651", "H 0.496 -2.577 0.807", "H -0.703 -2.485 -0.647", "H 3.001 1.051 0.390", "H -0.864 0.731 1.466", "H -0.148 -1.538 -2.427", "H -2.645 0.339 2.692", "H -2.567 1.829 2.320", "H -0.129 -0.109 -3.101", "H 1.069 -0.392 -1.816"], "intermediate 3": ["O -0.249 -1.635 -0.495", "Si -0.239 -1.274 1.370", "F -0.222 -0.898 2.995", "F -0.845 -2.811 1.622", "F -1.755 -0.613 1.128", "O 0.456 0.407 0.977", "F 1.346 -1.818 1.366", "O -1.163 2.222 -0.142", "O -1.066 0.234 -2.066", "O 2.570 0.599 -0.558", "H -0.587 -0.909 -1.133", "H 1.290 0.448 0.410", "H -1.188 1.016 -1.479", "H 0.588 -1.975 -0.851", "H -0.772 3.094 -0.311", "H -1.942 0.046 -2.436", "H -0.174 1.097 0.629", "H -2.014 2.397 0.293", "H 2.564 -0.091 -1.241", "H 3.403 0.464 -0.078"], "intermediate 4": ["O -0.427 -1.986 -0.665", "Si -1.066 -0.830 -1.677", "F -2.487 -1.050 -2.448", "F -0.321 0.622 -1.890", "F -0.235 -1.439 -3.013", "O -1.306 1.905 1.299", "F -1.906 -0.168 -0.355", "O 1.055 0.972 1.682", "O 2.128 1.320 -0.643", "O 0.557 -1.524 1.830", "H 0.135 -1.734 0.959", "H -1.322 2.759 0.838", "H -1.620 1.246 0.643", "H 0.161 -2.621 -1.101", "H 0.135 1.413 1.564", "H 2.836 0.691 -0.857", "H -0.114 -1.722 2.502", "H 1.538 1.094 0.790", "H 0.867 -0.041 1.782", "H 1.393 1.092 -1.242"], "saddle 5": ["O 1.301 -0.327 1.685", "Si 1.352 -1.849 1.230", "F 0.529 -2.950 2.041", "F 2.859 -2.274 1.626", "F 1.390 -2.196 -0.333", "O 1.195 -0.289 -2.585", "F -0.890 -1.438 0.570", "O -1.345 2.500 -0.392", "O -0.637 1.375 2.047", "O -1.148 -0.047 -1.311", "H -1.015 -0.773 -0.309", "H 1.146 -0.626 -3.493", "H 1.595 -1.011 -2.072", "H 0.483 0.256 1.759", "H -0.705 3.134 -0.755", "H -1.441 0.978 2.415", "H -0.303 -0.107 -1.840", "H -1.231 0.899 -1.022", "H -2.210 2.934 -0.472", "H -0.925 1.810 1.211"], "saddle 6": ["O 1.027 -1.337 -0.325", "Si 0.774 -1.673 1.318", "F 0.692 -1.057 2.843", "F 0.417 -3.258 1.474", "F -0.834 -1.197 1.101", "O 1.383 1.176 1.253", "F 2.431 -1.870 1.523", "O -2.623 -0.705 -0.924", "O -0.375 0.108 -1.863", "O 0.106 2.504 -0.954", "H 0.222 -0.482 -1.256", "H 0.928 1.674 0.545", "H -0.215 1.065 -1.572", "H 1.953 -1.396 -0.603", "H -2.200 -0.950 -0.076", "H -1.333 -0.135 -1.592", "H 0.936 1.447 2.069", "H -3.276 -0.022 -0.701", "H -0.683 3.035 -0.757", "H 0.670 3.074 -1.504"]}, "run_times": ["search by a learned potential (OrbMol-v2) plus a model of solvation, 3 runs (14 to 20 atoms): 142 to 1,157 s each on 16 vCPUs (AMD EPYC, Intel Xeon).", "convergence of saddles, with the descents to their ends, by B3LYP-D4 in C-PCM water, in PySCF, 6 runs (20 atoms): 272 to 648 s each on 8 vCPUs (AMD EPYC, Intel Xeon).", "relaxation of the lowest candidates by B3LYP-D4 in C-PCM water, in PySCF, 7 runs (20 atoms): 108 to 342 s each on 8 vCPUs (AMD EPYC).", "vibrations by B3LYP-D4 in C-PCM water, in PySCF, 13 runs (20 atoms): 242 to 408 s each on 16 vCPUs (AMD EPYC, Intel Xeon).", "def2-TZVPD single points in PySCF, in four functionals in SMD water, and in ωB97M-V also in C-PCM and a vacuum, 20 runs (2 to 20 atoms): 11 to 625 s each on 4 vCPUs (AMD EPYC, Intel Xeon).", "search by a learned potential (OrbMol-v2) plus a model of solvation, 4 runs (2 to 7 atoms): 10 to 118 s each on 4 vCPUs (AMD EPYC).", "relaxation of the lowest candidates by B3LYP-D4 in C-PCM water, in PySCF, 6 runs (2 to 14 atoms): 12 to 144 s each on 4 vCPUs (AMD EPYC).", "vibrations by B3LYP-D4 in C-PCM water, in PySCF, 6 runs (2 to 14 atoms): 7 to 233 s each on 4 vCPUs (AMD EPYC)."]}